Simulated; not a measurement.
{"material": "YC₂ on 6H-SiC(0001)", "family": "contacts to silicon carbide", "design": {"semiconductor": "6H-SiC", "face": "(0001)", "contact": "YC2"}, "name": "YC₂ on 6H-SiC(0001)", "semiconductor": "6H-SiC", "semiconductor_face": "(0001)", "contact": "YC2", "contact_structure": "relaxed from COD 1532420", "contact_space_group": "I4/mmm", "spin": "none, so any magnetic order is left out", "terminating_element": null, "segregated_element": null, "method": "Periodic cells of alternating semiconductor and contact, each with two interfaces and its own orientation of the contact, which takes the strain. The learned potential PET-MAD chose each cell's endings and arrangement. Our DFT code then relaxed all but the semiconductor's middle in r²SCAN (PAW, 480 eV). A barrier joins r²SCAN's Fermi level to the bulk's HSE06 band edges through the electrostatic potential in that middle, with spin–orbit coupling in the valence edge. It is the named face's, and the interface energy is the mean of that face's and the opposite one's. The interface energy is against the bulk semiconductor and the strained contact, whose strain energy is the learned potential's, at the chemical potentials given, which are in the middle of any range that is left free, and against the pure element for any added atoms. That with no reservoir has each cell at the potentials that favour it least, of those that the two crystals allow. A relaxation has settled once its forces are under 0.12 eV/Å and the next step promises under 0.03 eV, or once they are under 0.35 eV/Å and two steps have gained under 0.03 eV.", "check_against_measurements": {"summary": "This method failed its comparison with measurements on such contacts. Against 8 published barriers of cleanly laid or reacted contacts on bare 6H-SiC, it was 0.39 eV off (root mean square), and 0.18 eV too high on average. Seven more, on oxygen-covered 3C-SiC, were 0.71 eV too low. Over all 15, the difference between two contacts was 0.51 eV off, which is worse than the 0.41 eV of predicting none, and had the right sign in only 12 of 23 pairs that differ by 0.2 eV or more. Most compounds, and interface energies, are unchecked. The calculated gaps are 0.11 to 0.14 eV under the measured ones in Hara's thesis (Kyoto University). So these values are this method's, and aren't known to be a real contact's.", "properties": {}}, "notes": ["on this polar face the barrier is rough, as the potential's slope in the semiconductor's middle is followed in a straight line to the face", "every interface is clean and at 0 K; the search lets the outer 3 to 4 Å of each crystal mix, which for a reactive metal can take up most or all of the contact, as that may be only 11 Å thick", "the search is short and can miss the lowest arrangement, and the barriers have no image lowering or band bending", "the k-mesh is shifted to leave out the zone's centre, so states at a band's very edge aren't sampled; a negative barrier means that the Fermi level lies in the band, and its size is rough", "VASP supplied the band edges' small steps from the k-mesh to the true extrema, and the spin–orbit shift", "the search could add or remove outer atoms, so the element that meets the contact needn't be the one that usually ends this face"], "electron_barrier_eV": 0.83, "hole_barrier_eV": 2.07, "hse06_band_gap_eV": 2.91, "interface_energy_J_per_m2": 1.61, "interface_energy_with_no_reservoir_J_per_m2": 1.97, "values_are": "means over the cells", "cells_without_a_result": 0, "barrier_standard_error_eV": 0.19, "barrier_standard_error_is": "from the 0.27 eV by which such a contact's cells usually scatter", "chemical_potentials_against_the_elements_eV": {"Si": -0.38, "C": -0.34, "Y": -0.67}, "cells": [{"contact_face": "(110)", "contact_strains_percent": [2.5, -0.5], "area_angstrom2": 32.8, "formula": "C53Si37Y12", "electron_barrier_eV": 0.73, "hole_barrier_eV": 2.18, "interface_energy_J_per_m2": 1.47, "rough_electron_barrier_at_the_opposite_face_eV": 1.26, "k_mesh": [6, 4, 1], "largest_force_eV_per_angstrom": 0.121, "relaxation_settled": true, "thickest_mixed_layer_angstrom": 0.0, "contact_atoms": 29, "contact_atoms_over_3.6_angstrom_from_the_semiconductors": 23, "structure_from_the_learned_potential": {"lattice_angstrom": [[0.0, 5.329, 0.0], [-6.153, 0.0, 0.0], [2.056, -0.121, 37.722]], "species": ["Y", "Y", "C", "C", "C", "C", "Y", "Y", "C", "C", "C", "C", "Si", "Si", "Si", "Si", "C", "C", "C", "C", "Si", "Si", "Si", "Si", "C", "C", "C", "C", "Si", "Si", "Si", "Si", "C", "C", "C", "C", "Si", "Si", "Si", "Si", "C", "C", "C", "C", "Si", "Si", "Si", "Si", "C", "C", "C", "C", "Si", "Si", "Si", "Si", "C", "C", "C", "C", "Si", "Si", "Si", "Si", "C", "C", "C", "C", "Si", "Si", "Si", "Si", "C", "C", "C", "C", "Si", "Si", "Si", "Si", "Si", "C", "Y", "Y", "Y", "Y", "C", "C", "C", "C", "C", "C", "Y", "Y", "C", "C", "C", "C", "Y", "Y", "C", "C"], "cartesian_positions_angstrom": [[-0.764, 5.263, -14.824], [-3.864, 2.598, -14.823], [-1.442, 2.623, -14.683], [-3.186, 5.285, -14.686], [-0.137, 2.598, -14.606], [-4.492, 5.261, -14.627], [-1.09, 2.56, -12.168], [-3.555, 5.221, -12.182], [-1.57, 0.916, -10.453], [-3.048, 3.58, -10.456], [-4.633, 0.865, -10.365], [-6.137, 3.531, -10.366], [-1.514, 4.479, -9.804], [-3.105, 1.813, -9.804], [-4.643, 4.404, -9.735], [-6.127, 1.74, -9.736], [-3.079, 1.784, -7.887], [-1.538, 4.448, -7.887], [-4.607, 4.432, -7.85], [-0.011, 1.768, -7.85], [-3.07, 0.007, -7.249], [-1.547, 2.672, -7.249], [-0.003, 5.321, -7.232], [-4.615, 2.656, -7.231], [-3.076, 5.331, -5.349], [-4.616, 2.661, -5.34], [-0.001, -0.003, -5.341], [-1.542, 2.667, -5.349], [-4.614, 4.44, -4.722], [-0.003, 1.776, -4.722], [-1.54, 4.44, -4.722], [-3.076, 1.776, -4.722], [-4.615, 4.441, -2.831], [0.0, 1.776, -2.831], [-1.538, 4.441, -2.831], [-3.077, 1.776, -2.831], [0.0, 3.553, -2.204], [-1.538, 0.888, -2.204], [-3.077, 3.553, -2.204], [-4.615, 0.888, -2.204], [0.0, 3.553, -0.317], [-1.538, 0.888, -0.317], [-3.077, 3.553, -0.317], [-4.615, 0.888, -0.317], [-3.077, 5.329, 0.314], [-4.615, 2.664, 0.314], [0.0, 0.0, 0.314], [-1.538, 2.664, 0.314], [-3.077, 5.329, 2.206], [-4.615, 2.664, 2.206], [0.0, 0.0, 2.206], [-1.538, 2.664, 2.206], [0.0, 3.553, 2.831], [-1.538, 0.888, 2.831], [-3.077, 3.553, 2.831], [-4.615, 0.888, 2.831], [-0.002, 3.554, 4.732], [-1.539, 0.878, 4.721], [-3.074, 3.556, 4.732], [-4.616, 0.9, 4.726], [-4.615, 4.456, 5.333], [-0.017, 1.772, 5.34], [-1.536, 4.436, 5.361], [-3.062, 1.774, 5.338], [-4.613, 4.465, 7.225], [-3.051, 1.772, 7.24], [-0.032, 1.769, 7.246], [-1.532, 4.435, 7.289], [-4.618, 2.663, 7.73], [-3.068, 5.33, 7.877], [-6.152, 5.328, 7.889], [-1.544, 2.676, 7.926], [-4.627, 2.651, 9.544], [-3.076, -0.001, 9.823], [-6.136, 5.326, 9.864], [-1.558, 2.708, 9.974], [-4.596, 4.327, 10.268], [-3.195, 1.794, 10.344], [-6.075, 1.814, 10.35], [-1.546, 4.584, 10.669], [-4.677, 2.705, 12.302], [-1.493, 4.855, 12.534], [-1.687, 2.477, 12.793], [-5.308, 0.018, 12.836], [-1.844, 5.096, 15.092], [-4.833, 2.553, 15.316], [-2.416, 2.465, 15.22], [-4.269, 5.195, 15.241], [-1.109, 2.459, 15.23], [-5.566, 5.185, 15.279], [-5.513, 2.497, 17.87], [-2.45, 5.149, 17.803], [-1.791, 2.481, 17.787], [-4.887, 5.162, 17.848], [-4.226, 2.498, 17.866], [-1.168, 5.149, 17.812], [-5.515, 5.152, 20.398], [-2.458, 2.485, 20.408], [-1.788, 5.148, 20.457], [-4.89, 2.485, 20.474], [-4.22, 5.152, 20.414], [-1.166, 2.488, 20.396]]}, "structure_relaxed_in_r2scan": {"lattice_angstrom": [[0.0, 5.329, 0.0], [-6.153, 0.0, 0.0], [2.065, -0.28, 37.638]], "species": ["Y", "Y", "C", "C", "C", "C", "Y", "Y", "C", "C", "C", "C", "Si", "Si", "Si", "Si", "C", "C", "C", "C", "Si", "Si", "Si", "Si", "C", "C", "C", "C", "Si", "Si", "Si", "Si", "C", "C", "C", "C", "Si", "Si", "Si", "Si", "C", "C", "C", "C", "Si", "Si", "Si", "Si", "C", "C", "C", "C", "Si", "Si", "Si", "Si", "C", "C", "C", "C", "Si", "Si", "Si", "Si", "C", "C", "C", "C", "Si", "Si", "Si", "Si", "C", "C", "C", "C", "Si", "Si", "Si", "Si", "Si", "C", "Y", "Y", "Y", "Y", "C", "C", "C", "C", "C", "C", "Y", "Y", "C", "C", "C", "C", "Y", "Y", "C", "C"], "cartesian_positions_angstrom": [[-0.655, 5.268, -14.816], [-4.013, 2.606, -14.818], [-1.612, 2.621, -14.628], [-3.068, 5.284, -14.653], [-0.284, 2.601, -14.553], [-4.385, 5.267, -14.586], [-1.163, 2.601, -12.126], [-3.473, 5.259, -12.134], [-1.574, 0.896, -10.469], [-3.042, 3.564, -10.463], [-4.63, 0.873, -10.365], [-6.138, 3.539, -10.364], [-1.509, 4.469, -9.782], [-3.108, 1.805, -9.786], [-4.645, 4.411, -9.746], [-6.122, 1.746, -9.75], [-3.075, 1.787, -7.878], [-1.539, 4.452, -7.877], [-4.603, 4.434, -7.858], [-0.012, 1.77, -7.861], [-3.073, 0.009, -7.246], [-1.542, 2.674, -7.247], [0.002, 5.327, -7.238], [-4.616, 2.662, -7.24], [-3.075, 5.335, -5.346], [-4.616, 2.666, -5.344], [0.001, 0.001, -5.343], [-1.54, 2.671, -5.347], [-4.613, 4.443, -4.723], [-0.002, 1.779, -4.723], [-1.538, 4.444, -4.722], [-3.077, 1.779, -4.722], [-4.615, 4.441, -2.831], [0.0, 1.776, -2.831], [-1.538, 4.441, -2.831], [-3.077, 1.776, -2.831], [0.0, 3.553, -2.204], [-1.538, 0.888, -2.204], [-3.077, 3.553, -2.204], [-4.615, 0.888, -2.204], [0.0, 3.553, -0.317], [-1.538, 0.888, -0.317], [-3.077, 3.553, -0.317], [-4.615, 0.888, -0.317], [-3.077, 5.329, 0.314], [-4.615, 2.664, 0.314], [0.0, 0.0, 0.314], [-1.538, 2.664, 0.314], [-3.077, 5.329, 2.206], [-4.615, 2.664, 2.206], [0.0, 0.0, 2.206], [-1.538, 2.664, 2.206], [0.0, 3.553, 2.831], [-1.538, 0.888, 2.831], [-3.077, 3.553, 2.831], [-4.615, 0.888, 2.831], [-0.002, 3.55, 4.725], [-1.538, 0.882, 4.717], [-3.072, 3.556, 4.724], [-4.614, 0.895, 4.722], [-4.616, 4.453, 5.338], [-0.012, 1.772, 5.349], [-1.535, 4.436, 5.362], [-3.064, 1.778, 5.343], [-4.617, 4.466, 7.214], [-3.051, 1.78, 7.231], [-0.026, 1.774, 7.242], [-1.533, 4.433, 7.271], [-4.615, 2.67, 7.759], [-3.069, 5.333, 7.882], [-6.156, 5.33, 7.903], [-1.541, 2.677, 7.946], [-4.619, 2.683, 9.569], [-3.073, 0.016, 9.782], [-6.156, 5.341, 9.82], [-1.551, 2.705, 9.969], [-4.588, 4.369, 10.322], [-3.204, 1.787, 10.36], [-6.055, 1.81, 10.372], [-1.559, 4.587, 10.661], [-4.694, 2.402, 12.394], [-1.548, 4.83, 12.529], [-1.711, 2.379, 12.789], [-5.337, -0.265, 12.905], [-1.87, 4.972, 15.097], [-4.804, 2.342, 15.284], [-2.394, 2.308, 15.253], [-4.295, 4.959, 15.319], [-1.089, 2.326, 15.239], [-5.584, 5.001, 15.326], [-5.51, 2.314, 17.886], [-2.447, 4.976, 17.807], [-1.79, 2.315, 17.752], [-4.884, 4.983, 17.868], [-4.227, 2.31, 17.89], [-1.167, 4.976, 17.802], [-5.513, 4.993, 20.374], [-2.501, 2.324, 20.389], [-1.766, 4.987, 20.437], [-4.953, 2.325, 20.488], [-4.215, 4.99, 20.42], [-1.212, 2.326, 20.338]]}}, {"contact_face": "(001)", "contact_strains_percent": [2.5, -1.4], "area_angstrom2": 41.0, "formula": "C74Si45Y15", "electron_barrier_eV": 0.94, "hole_barrier_eV": 1.97, "interface_energy_J_per_m2": 1.74, "rough_electron_barrier_at_the_opposite_face_eV": 1.76, "k_mesh": [6, 4, 1], "largest_force_eV_per_angstrom": 0.041, "relaxation_settled": true, "thickest_mixed_layer_angstrom": 0.0, "contact_atoms": 44, "contact_atoms_over_3.6_angstrom_from_the_semiconductors": 27, "structure_from_the_learned_potential": {"lattice_angstrom": [[0.0, 5.329, 0.0], [-7.692, -2.664, 0.0], [-0.502, -1.739, 38.23]], "species": ["C", "C", "C", "C", "C", "C", "Y", "Y", "Y", "C", "C", "C", "C", "C", "C", "C", "Si", "Si", "Si", "Si", "Si", "C", "C", "C", "C", "C", "Si", "Si", "Si", "Si", "Si", "C", "C", "C", "C", "C", "Si", "Si", "Si", "Si", "Si", "C", "C", "C", "C", "C", "Si", "Si", "Si", "Si", "Si", "C", "C", "C", "C", "C", "Si", "Si", "Si", "Si", "Si", "C", "C", "C", "C", "C", "Si", "Si", "Si", "Si", "Si", "C", "C", "C", "C", "C", "Si", "Si", "Si", "Si", "Si", "C", "C", "C", "C", "C", "Si", "Si", "Si", "Si", "Si", "C", "C", "C", "C", "C", "Si", "Si", "Si", "Si", "Si", "C", "C", "C", "Y", "Y", "Y", "C", "C", "C", "C", "C", "C", "Y", "Y", "Y", "C", "C", "C", "C", "C", "C", "Y", "Y", "Y", "C", "C", "C", "C", "C", "C", "Y", "Y", "Y"], "cartesian_positions_angstrom": [[-1.541, 0.891, -15.279], [-4.144, 3.466, -15.21], [-6.632, 0.804, -15.218], [-1.544, 3.706, -13.404], [-6.64, -1.844, -13.045], [-4.134, 0.818, -13.042], [-1.543, 0.699, -12.889], [-3.785, 3.46, -12.816], [-6.993, 0.797, -12.824], [-6.377, -1.816, -11.79], [-4.402, 0.847, -11.789], [-1.54, 0.891, -10.398], [-7.671, 0.887, -10.388], [-3.101, 3.552, -10.387], [-6.162, -1.783, -10.399], [-4.609, 0.882, -10.398], [-1.541, 4.439, -9.866], [-0.085, 1.819, -9.77], [-2.995, 1.819, -9.769], [-6.218, 1.73, -9.724], [-4.555, -0.933, -9.724], [-1.54, 4.438, -7.894], [-7.69, -0.891, -7.868], [-3.081, 1.774, -7.868], [-6.141, 1.779, -7.861], [-4.63, -0.886, -7.86], [-0.018, -0.003, -7.25], [-3.062, -0.003, -7.25], [-1.54, 2.674, -7.246], [-6.166, -0.003, -7.232], [-4.606, 2.661, -7.232], [-6.155, 0.001, -5.34], [-3.078, -0.001, -5.347], [-4.616, 2.666, -5.34], [-0.001, -0.001, -5.347], [-1.54, 2.664, -5.343], [-0.003, 1.775, -4.723], [-4.614, -0.886, -4.722], [-6.156, 1.778, -4.722], [-1.539, 4.44, -4.725], [-3.075, 1.775, -4.723], [0.0, 1.776, -2.831], [-4.615, -0.888, -2.831], [-6.153, 1.776, -2.831], [-1.538, 4.441, -2.831], [-3.077, 1.776, -2.831], [-1.538, 0.888, -2.204], [-6.153, -1.776, -2.204], [0.0, 3.553, -2.204], [-3.077, 3.553, -2.204], [-4.615, 0.888, -2.204], [-1.538, 0.888, -0.317], [-6.153, -1.776, -0.317], [0.0, 3.553, -0.317], [-3.077, 3.553, -0.317], [-4.615, 0.888, -0.317], [-6.153, 0.0, 0.314], [-3.077, 0.0, 0.314], [-4.615, 2.664, 0.314], [0.0, 0.0, 0.314], [-1.538, 2.664, 0.314], [-6.153, 0.0, 2.206], [-3.077, 0.0, 2.206], [-4.615, 2.664, 2.206], [0.0, 0.0, 2.206], [-1.538, 2.664, 2.206], [-1.538, 0.888, 2.831], [-6.153, -1.776, 2.831], [0.0, 3.553, 2.831], [-3.077, 3.553, 2.831], [-4.615, 0.888, 2.831], [-1.542, 0.897, 4.721], [-6.149, -1.778, 4.725], [0.004, 3.562, 4.722], [-3.082, 3.551, 4.725], [-4.615, 0.879, 4.732], [0.005, 1.784, 5.331], [-4.615, -0.898, 5.365], [-6.144, 1.776, 5.353], [-1.543, 4.448, 5.33], [-3.086, 1.776, 5.353], [-1.547, 4.453, 7.211], [-7.682, -0.876, 7.212], [-3.092, 1.776, 7.257], [-6.138, 1.776, 7.258], [-4.614, -0.905, 7.284], [-1.535, 2.673, 7.814], [-7.694, 2.674, 7.816], [-6.151, 0.001, 7.879], [-3.077, 0.001, 7.877], [-4.615, 2.652, 7.936], [-1.524, 2.672, 9.675], [-0.016, 0.009, 9.679], [-3.086, 0.008, 9.793], [-6.147, 0.009, 9.796], [-4.616, 2.64, 9.98], [-1.521, 4.426, 10.34], [-0.021, 1.763, 10.345], [-6.282, 1.768, 10.439], [-2.948, 1.766, 10.436], [-4.615, -0.857, 10.463], [-6.977, 1.716, 12.254], [-2.24, 1.711, 12.248], [-4.615, -0.783, 12.34], [-7.21, -0.9, 13.263], [-2.017, 4.43, 13.254], [-4.607, 1.818, 13.322], [-7.109, 1.747, 13.574], [-2.108, 1.747, 13.57], [-4.61, -0.852, 13.659], [-4.609, 1.786, 15.613], [-2.021, 4.426, 15.576], [-7.196, -0.904, 15.596], [-2.046, 1.764, 16.086], [-7.174, 1.765, 16.115], [-4.607, -0.891, 16.145], [-7.168, -0.896, 16.886], [-4.609, 1.768, 16.904], [-2.048, 4.431, 16.866], [-2.041, 1.767, 18.606], [-7.175, 1.77, 18.638], [-4.608, -0.895, 18.664], [-4.612, 1.768, 19.3], [-2.045, 4.429, 19.253], [-7.164, -0.895, 19.29], [-2.044, 1.77, 19.894], [-7.173, 1.767, 19.932], [-4.607, -0.898, 19.956], [-4.62, 1.762, 21.732], [-2.042, 4.437, 21.669], [-7.158, -0.903, 21.724], [-7.18, 1.755, 22.38], [-4.597, -0.912, 22.398], [-2.043, 1.777, 22.446]]}, "structure_relaxed_in_r2scan": {"lattice_angstrom": [[0.0, 5.329, 0.0], [-7.692, -2.664, 0.0], [-0.513, -1.776, 38.226]], "species": ["C", "C", "C", "C", "C", "C", "Y", "Y", "Y", "C", "C", "C", "C", "C", "C", "C", "Si", "Si", "Si", "Si", "Si", "C", "C", "C", "C", "C", "Si", "Si", "Si", "Si", "Si", "C", "C", "C", "C", "C", "Si", "Si", "Si", "Si", "Si", "C", "C", "C", "C", "C", "Si", "Si", "Si", "Si", "Si", "C", "C", "C", "C", "C", "Si", "Si", "Si", "Si", "Si", "C", "C", "C", "C", "C", "Si", "Si", "Si", "Si", "Si", "C", "C", "C", "C", "C", "Si", "Si", "Si", "Si", "Si", "C", "C", "C", "C", "C", "Si", "Si", "Si", "Si", "Si", "C", "C", "C", "C", "C", "Si", "Si", "Si", "Si", "Si", "C", "C", "C", "Y", "Y", "Y", "C", "C", "C", "C", "C", "C", "Y", "Y", "Y", "C", "C", "C", "C", "C", "C", "Y", "Y", "Y", "C", "C", "C", "C", "C", "C", "Y", "Y", "Y"], "cartesian_positions_angstrom": [[-1.54, 0.949, -15.279], [-4.158, 3.506, -15.228], [-6.615, 0.84, -15.229], [-1.545, 3.779, -13.411], [-6.649, -1.79, -13.009], [-4.128, 0.871, -13.011], [-1.54, 0.764, -12.887], [-3.763, 3.516, -12.849], [-7.008, 0.853, -12.858], [-6.385, -1.801, -11.761], [-4.388, 0.863, -11.762], [-1.539, 0.887, -10.397], [-7.666, 0.871, -10.402], [-3.104, 3.535, -10.4], [-6.164, -1.798, -10.376], [-4.606, 0.866, -10.376], [-1.539, 4.431, -9.863], [-0.085, 1.813, -9.762], [-2.993, 1.812, -9.761], [-6.218, 1.714, -9.721], [-4.552, -0.95, -9.72], [-1.539, 4.429, -7.897], [-7.689, -0.897, -7.866], [-3.081, 1.768, -7.866], [-6.14, 1.775, -7.86], [-4.63, -0.889, -7.859], [-0.017, -0.008, -7.25], [-3.061, -0.008, -7.25], [-1.539, 2.668, -7.245], [-6.164, -0.008, -7.23], [-4.605, 2.657, -7.23], [-6.154, -0.001, -5.339], [-3.077, -0.005, -5.348], [-4.615, 2.663, -5.339], [-0.0, -0.005, -5.348], [-1.538, 2.66, -5.344], [-0.002, 1.772, -4.723], [-4.614, -0.889, -4.721], [-6.155, 1.775, -4.72], [-1.538, 4.436, -4.724], [-3.076, 1.772, -4.723], [0.0, 1.776, -2.831], [-4.615, -0.888, -2.831], [-6.153, 1.776, -2.831], [-1.538, 4.441, -2.831], [-3.077, 1.776, -2.831], [-1.538, 0.888, -2.204], [-6.153, -1.776, -2.204], [0.0, 3.553, -2.204], [-3.077, 3.553, -2.204], [-4.615, 0.888, -2.204], [-1.538, 0.888, -0.317], [-6.153, -1.776, -0.317], [0.0, 3.553, -0.317], [-3.077, 3.553, -0.317], [-4.615, 0.888, -0.317], [-6.153, 0.0, 0.314], [-3.077, 0.0, 0.314], [-4.615, 2.664, 0.314], [0.0, 0.0, 0.314], [-1.538, 2.664, 0.314], [-6.153, 0.0, 2.206], [-3.077, 0.0, 2.206], [-4.615, 2.664, 2.206], [0.0, 0.0, 2.206], [-1.538, 2.664, 2.206], [-1.538, 0.888, 2.831], [-6.153, -1.776, 2.831], [0.0, 3.553, 2.831], [-3.077, 3.553, 2.831], [-4.615, 0.888, 2.831], [-1.54, 0.896, 4.721], [-6.15, -1.777, 4.723], [0.004, 3.561, 4.721], [-3.079, 3.552, 4.723], [-4.614, 0.881, 4.73], [0.005, 1.784, 5.334], [-4.614, -0.898, 5.36], [-6.144, 1.778, 5.35], [-1.542, 4.448, 5.333], [-3.083, 1.779, 5.35], [-1.545, 4.453, 7.212], [-7.681, -0.876, 7.213], [-3.085, 1.78, 7.251], [-6.141, 1.779, 7.251], [-4.614, -0.904, 7.275], [-1.53, 2.675, 7.826], [-7.695, 2.675, 7.824], [-6.15, 0.003, 7.878], [-3.076, 0.003, 7.874], [-4.614, 2.651, 7.927], [-1.516, 2.672, 9.686], [-0.013, 0.008, 9.681], [-3.078, 0.006, 9.777], [-6.142, 0.005, 9.784], [-4.612, 2.64, 9.965], [-1.514, 4.43, 10.369], [-0.013, 1.762, 10.38], [-6.278, 1.759, 10.428], [-2.948, 1.759, 10.424], [-4.607, -0.855, 10.466], [-7.006, 1.673, 12.248], [-2.24, 1.666, 12.244], [-4.588, -0.807, 12.333], [-7.182, -0.924, 13.296], [-2.029, 4.398, 13.278], [-4.615, 1.788, 13.352], [-7.128, 1.743, 13.567], [-2.09, 1.732, 13.557], [-4.61, -0.871, 13.66], [-4.61, 1.764, 15.623], [-2.033, 4.434, 15.599], [-7.189, -0.901, 15.623], [-2.06, 1.761, 16.098], [-7.163, 1.764, 16.099], [-4.612, -0.89, 16.104], [-7.169, -0.894, 16.912], [-4.613, 1.761, 16.916], [-2.053, 4.437, 16.886], [-2.049, 1.769, 18.598], [-7.182, 1.774, 18.625], [-4.606, -0.899, 18.653], [-4.612, 1.77, 19.308], [-2.04, 4.428, 19.282], [-7.184, -0.887, 19.318], [-2.054, 1.771, 19.892], [-7.174, 1.773, 19.922], [-4.613, -0.903, 19.946], [-4.619, 1.756, 21.709], [-2.053, 4.435, 21.661], [-7.175, -0.898, 21.704], [-7.199, 1.764, 22.36], [-4.605, -0.903, 22.388], [-2.041, 1.776, 22.413]]}}], "notes_on_the_results": {"notes": ["the search could add or remove atoms at the chemical potentials given, as if from a reservoir, and the interface energy includes what that gained; had the two crystals been their only source, with pure elements left over, the same cells would give 1.97 J/m², or less if those elements reacted in turn"]}, "run_times": ["structure search with the learned potential PET-MAD, 2 runs (102 to 134 atoms): 444 to 660 s each on 16 vCPUs (Intel Xeon).", "r²SCAN relaxation in our DFT code, 2 runs (102 to 134 atoms): 223 to 257 s each on 16 vCPUs (Intel Xeon).", "r²SCAN single point in our DFT code (102 atoms): 135 s on 16 vCPUs (Intel Xeon).", "r²SCAN single point in our DFT code (134 atoms): 145 s on 16 vCPUs (AMD EPYC)."]}